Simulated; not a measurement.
{"formula": "Cs2Rh2NpS6", "space_group": "C2/m", "property": "band gap", "method": {"name": "HSE06, without phonons or spin–orbit coupling", "program": "dft", "known_error": "We have no test on such magnets, and in our tests on four magnetic dioxides of actinides HSE06 missed the measured gap by 0.3 eV on average."}, "notes": ["Whether the gap is direct is judged in the zone of the magnetic cell, which is twice as large as the crystal's primitive cell and folds its bands.", "Spin–orbit coupling, which is left out, splits a partly filled f shell, and may change this gap markedly.", "The remaining notes are on the crystal's structure and ground state.", "A partly filled 5f shell has several states in r²SCAN, and a calculation can end in one that is up to 0.1 eV per atom above the lowest, with another gap and another ranking of the magnetic orders.", "The ground state's moments on neptunium are the spins alone, without the orbital moments that spin–orbit coupling brings. The real moments on neptunium, and their order, may be quite different, or they may vanish.", "r²SCAN puts the filled 5f levels of neptunium too high and the empty ones too low, so the real gap may be much wider than r²SCAN's.", "r²SCAN+rVV10 can choose the wrong magnetic order, or give one to a crystal that really has none."], "caution": "Some of these results are doubtful; see the notes after them.", "structure": {"cell": {"a": 6.175, "b": 10.866, "c": 8.413, "beta": 102.5}, "sites": [["Cs", "4g", 0, 0.1626, 0], ["Rh", "4h", 0, 0.3341, 0.5], ["Np", "2c", 0, 0, 0.5], ["S", "4i", 0.3209, 0, 0.3278], ["S", "8j", 0.2325, 0.1831, 0.6679]], "relaxed_in": "r²SCAN+rVV10", "starting_structure": "a calculated one from the Alexandria database"}, "values": {"band_gap_eV": 2.13, "gap_type": "indirect", "least_direct_gap_eV": 2.28, "band_gap_with_spin_orbit_eV": null}, "ground_state": {"method": "r²SCAN+rVV10", "program": "dft", "energy_above_hull_meV_per_atom": 11, "band_gap_eV": 1.13, "band_gap_with_spin_orbit_eV": 1.0, "magnetic_order": "antiferromagnetic"}, "notes_on_the_results": {"notes": ["HSE06's state is the lower of two that were found with the d or f orbitals filled differently, by 3 meV per atom.", "HSE06 with spin–orbit coupling isn't set up here for magnets. The change that the coupling makes in r²SCAN+rVV10 would leave a gap of 2.01 eV, but what it does to this partly filled shell there needn't hold in HSE06."]}, "run_times": {"this_property": ["HSE06 single point with band energies, 2 runs (22 atoms, 12 k-points, bands at 8 k-points, spin-polarised): 9.2 to 15 min each on 16 vCPUs.", "PBEsol+U single point, 2 runs (22 atoms, 6 k-points, spin-polarised): 26 to 93 s each on 4 vCPUs.", "PBEsol+U search for the lowest filling of the orbitals (22 atoms, 6 k-points, spin-polarised, light settings): 3.5 min on 4 vCPUs (Intel Xeon).", "Together these used 6.8 vCPU-hours."]}}